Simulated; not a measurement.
{"formula": "GaTi4Se8", "space_group": "F-43m", "property": "magnetic moments under pressure", "method": {"name": "r²SCAN, from cells of slightly less and more volume with the shape and atoms relaxed, at 0 K", "program": "dft", "known_error": "In our tests of r²SCAN on three strongly magnetic metals, the net moment's fall with pressure was within 12% of the measured one in two of them, but three times too small in YFe₂, and in 29 crystals whose d ln m/d ln V was 1 or more, another meta-GGA found no magnetic order in half, and typically differed by a factor of two in the rest."}, "notes": ["The remaining notes are on the crystal's structure and ground state.", "Without a U, r²SCAN can turn an insulating sulfide or selenide with moments into a metal, as r²SCAN did GaV₄S₈ in our tests, though most such metals had no gap in HSE06 either.", "r²SCAN can give a metal moments that are too large, or that the real one lacks, and can choose the wrong order."], "caution": "Some of these results are doubtful; see the notes after them.", "structure": {"cell": {"a": 10.494}, "sites": [["Ga", "4a", 0, 0, 0], ["Ti", "16e", 0.3895, 0.3895, 0.3895], ["Se", "16e", 0.1338, 0.1338, 0.1338], ["Se", "16e", 0.6267, 0.6267, 0.6267]], "relaxed_in": "r²SCAN", "starting_structure": "a calculated one, made by putting other elements into a structure from the Materials Project or the Crystallography Open Database and relaxing it with the learned potential PET-OMat"}, "values": {"log_moment_slope_with_log_volume": 0.82, "hydrostatic_bulk_modulus_GPa": 58.2}, "ground_state": {"method": "r²SCAN", "program": "dft", "energy_above_hull_meV_per_atom": 0, "magnetic_order": "antiferromagnetic"}, "notes_on_the_results": {"notes": ["With 2% less and more volume (steps of 0.02 in ln V), and the shape and atoms relaxed, in the same magnetic order, the pressure changes by +1.22 and −1.11 GPa, which is a bulk modulus of 58.2 GPa.", "The integral of the spin density's size, which is 0.26 μB per atom, changes by −1.79% when squeezed and by +1.48% when stretched, so d ln m/d ln V is 0.82.", "Its elastic constants didn't settle whether the structure is mechanically stable, and these results are for it with its symmetry kept."]}, "run_times": {"this_property": ["r²SCAN relaxation in a fixed cell, 7 runs (26 atoms, 150 k-points, spin-polarised): from 58 s (3 steps) to 1.7 min (4 steps) on 16 vCPUs (AMD EPYC), summing to 9.0 min."]}}